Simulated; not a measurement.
{"formula": "C7H7LiO4", "space_group": "P2_1/c", "property": "point defect", "of": {"defect": "F on O's site", "site": ["O", "4e", 0.0737, 0.1379, 0.7946]}, "method": {"name": "HSE06 supercell at one k-point, with the atoms held where r²SCAN+rVV10 left them after a search in PBEsol, and corrected for its size", "program": "VASP 6.6.1, with our DFT code for the band gap and the permittivities, and pydefect 0.10.1 for the correction"}, "notes": ["Charges from +1 to −1 were calculated, in a supercell of 152 atoms whose images lie 9.3 Å apart. There, at one mean-value k-point, away from Γ, VASP relaxed 14 defect structures with PBEsol, and then, with r²SCAN+rVV10, the best at each charge that the defect held. A relaxation stops, often at its first step in the second functional, once it is predicted to gain under 4 meV more in the first or 8 meV in the second, and that gain is counted. One that runs out of steps may have up to 50 meV left. The size correction (after Kumagai and Oba) uses a static permittivity of 3.3 to 4.3 by axis. Of three sites it is on the one that is lowest at a charge of +1, by 1.11 and 1.11 eV in PBEsol. Its other charges were started only there, and on another site its levels may differ. Of the four sites that O has, only three were calculated.", "The remaining notes are on the crystal's structure and ground state.", "The gap in r²SCAN+rVV10 is typically 20 to 30% too narrow, by our tests."], "caution": "Some of these results are doubtful; see the notes after them.", "structure": {"cell": {"a": 12.871, "b": 4.673, "c": 12.708, "beta": 109.86}, "sites": [["Li", "4e", 0.0037, 0.0501, 0.3523], ["H", "4e", 0.0959, -0.0215, 0.8491], ["H", "4e", 0.142, 0.2192, 0.7897], ["H", "4e", 0.1816, 0.6048, 0.7142], ["H", "4e", 0.2864, 0.5833, 0.4201], ["H", "4e", 0.3888, 0.0628, 0.7808], ["H", "4e", 0.4401, 0.2303, 0.4696], ["H", "4e", 0.488, -0.034, 0.6497], ["C", "4e", 0.1549, 0.7183, 0.5386], ["C", "4e", 0.2509, 0.5212, 0.5711], ["C", "4e", 0.2837, 0.118, 0.1757], ["C", "4e", 0.309, 0.0347, 0.9982], ["C", "4e", 0.3673, 0.177, 0.7019], ["C", "4e", 0.3949, 0.2298, 0.0261], ["C", "4e", 0.4224, 0.1235, 0.6274], ["O", "4e", 0.0737, 0.1379, 0.7946], ["O", "4e", 0.1136, 0.7035, 0.938], ["O", "4e", 0.1165, 0.7061, 0.1145], ["O", "4e", 0.2353, 0.0538, 0.2519]], "relaxed_in": "r²SCAN+rVV10", "starting_structure": "a measured one from the Crystallography Open Database"}, "values": {"stable_charges": null, "transition_levels": null}, "ground_state": {"method": "r²SCAN+rVV10", "program": "our DFT code", "energy_above_hull_meV_per_atom": 133, "magnetic_order": "none"}, "notes_on_the_results": {"notes": ["VASP then ran HSE06 on three of the defect's structures and on the perfect cell, with the atoms held. Those are the states that were stable in r²SCAN or might become so, and the hybrid hasn't tested any other charge. The valence-band top is the perfect cell's highest level, moved by r²SCAN's step from its k-point to the true top, and the gap of 4.3 eV is HSE06's by our DFT code.", "Its levels in HSE06 aren't settled, since not every run finished soundly.", "Counting from the valence-band top, the study from r²SCAN+rVV10's energies, in the same gap, has (+1/−1) at 2.67 eV.", "These further numbers aren't settled. By HSE06's own states, at +1 and −1, (+1/−1) lies 1.43 eV below the conduction-band bottom."], "on_the_method": {"known_error": "Twenty donors' levels were 0.13 eV from measured ones on average, but the eight deeper than 0.1 eV were 0.3 off and the worst 1.2."}}, "run_times": {"this_property": ["Our DFT code, r²SCAN single point, 2 runs (76 atoms): 10 s (16 k-points) and 19 s (60 k-points) on 16 vCPUs (AMD EPYC).", "Our DFT code, r²SCAN single point with band energies, 3 runs (76 atoms): from 11 s (16 k-points, bands at 5 k-points) to 23 s (16 k-points, bands at 55 k-points) on 16 vCPUs (AMD EPYC), summing to 52 s.", "Our DFT code, HSE06 single point (76 atoms, 12 k-points): 2.0 min on 32 vCPUs (AMD EPYC).", "Our DFT code, r²SCAN DFPT Γ-point phonons, permittivity and Born charges with their ground state (76 atoms, 16 k-points, further k-points of its own for the field's response): 4.2 min on 16 vCPUs (AMD EPYC).", "pydefect, finite-size charge corrections, 15 runs: 3 to 4 s each on 4 vCPUs, summing to 46 s.", "Its runs, timed or not, include those on the perfect crystal, and the semilocal search for the defect's structures."]}}